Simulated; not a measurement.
{"formula": "Ce2MnN3", "space_group": "Immm", "property": "optical response and colour of a metal", "method": {"name": "r²SCAN", "program": "dft", "known_error": "In our tests on 21 metals, its reflectance near 633 nm missed the measured one by 4 percentage points in the median, but by 19 to 28 in copper, TiN and AuAl₂, and in an earlier test by 38 in VN."}, "notes": ["The spectrum is that of independent particles, without local fields or spin–orbit coupling. The free electrons' damping isn't calculated, but taken as 0.1 eV. The transitions between bands are smeared by 0.1 eV, and their lifetimes, which would smooth peaks and dips, are left out.", "A reflectance is a flat surface's at normal incidence, and the colour is that of its mirror reflection in daylight. They and ε are means over polarisations. The film is free-standing and has that mean ε, and the sunlight is AM1.5G. The sphere is far smaller than the wavelength, and a value for a range is a mean over photon energy.", "The lowest plasmon is taken as the first energy at which ε₁ rises through zero with an ε₂ under 2, or under 5 if that zero is sharp. The strongest peak of energy loss can lie far higher. Over 8 eV ε₁ often grazes zero, so the plasmon can be many eV wide, and another zero could have counted. Its energy hasn't been tested against measurement.", "The remaining notes are on the crystal's structure and ground state.", "r²SCAN leaves the 4f electron of trivalent Ce at the Fermi level, which can make an insulator a metal. A partly filled 4f shell has several states in r²SCAN, and a calculation can end in one that is up to 0.1 eV per atom above the lowest.", "r²SCAN can give a metal moments that are too large, or that the real one lacks, and can choose the wrong order."], "caution": "Some of these results are doubtful; see the notes after them.", "structure": {"cell": {"a": 3.492, "b": 3.786, "c": 12.468}, "sites": [["Ce", "4i", 0, 0, 0.353], ["Mn", "2a", 0, 0, 0], ["N", "2d", 0.5, 0, 0.5], ["N", "4i", 0, 0, 0.1628]], "relaxed_in": "r²SCAN", "starting_structure": "a measured one from the Crystallography Open Database"}, "values": {"unscreened_plasma_energy_of_free_electrons_eV": 0.93, "polarisation_of_plasmon_and_onset": "along a", "lowest_plasmon_eV": 13.13, "interband_onset_eV": null, "reflectance_percent": {"450 nm": 38, "550 nm": 40, "633 nm": 39, "650 nm": 38}, "permittivity_at_633_nm": {"ε1": 12, "ε2": 10}, "interband_ε2": {"0.5 eV": 22, "0.75 eV": 13, "1 eV": 11, "1.25 eV": 8.3, "1.5 eV": 6.3, "2 eV": 11, "3 eV": 9.7, "5 eV": 6.5}, "colour_CIELAB": {"L*": 69, "a*": -1, "b*": 2, "C*": 2}, "sunlight_absorbed_by_an_opaque_piece_percent": 62, "daylight_through_a_10_nm_film_percent": 35, "width_of_hyperbolic_range_eV": null, "absorption_of_a_small_sphere_in_water_um2_per_um3": {"400 to 700 nm": 12, "700 to 1350 nm": 4.6}, "mean_interband_ε2_from_800_to_2500_nm": 11}, "ground_state": {"method": "r²SCAN", "program": "dft", "energy_above_hull_meV_per_atom": 0, "magnetic_order": "antiferromagnetic"}, "notes_on_the_results": {"notes": ["The free electrons' plasma energy is 0.93 eV (1.4 along a, 0.5 along b and 0.5 along c). The plasmon is given for light polarised along a, where the crystal conducts best. That polarisation's ε₁ first rises through zero at 0.31 eV, but with an ε₂ of 17 that is too damped to count as a plasmon. The lowest zero that is sharp, or has little loss, is the plasmon at 13.13 eV.", "Up to 8 eV, the mean ε₂ of the transitions between bands has local peaks of 12 at 2.3 eV and 8.0 at 7.2 eV. For light polarised along a, the ε₂ of the transitions between bands is already over 1 at 0.3 eV, the lowest energy that is looked at, so no onset is given. A clear window, in which it stays under 1 just above the plasmon, is looked for only where the plasmon lies under 5 eV.", "At 633 nm, depending on the polarisation, it reflects 36% along a, 38% along b and 42% along c, a contrast of 5 points by the unrounded values.", "The absorption of a small sphere of it in water has no strong, clear peak between 0.5 and 5 eV, but rises to 41 μm² per μm³ by 5 eV. The sphere's plasmon needs ε₁ near −3.5 and a small ε₂.", "From 7.23 eV to 8 eV, the highest that is looked at, ε₁ is negative for one polarisation and positive for another, and that is the widest of several such stretches. But to count as hyperbolic it has to be larger in size than ε₂ in both, and no such range is 0.05 eV wide. Within that stretch it comes nearest at 7.44 eV, where ε is 3.2 + 6.9i along a, 3.2 + 8.2i along b and −2.6 + 7.3i along c.", "These are the figures of the magnetic order that is given, and can change much with that order. The plasma energy and colour can be far off if the moments are false. Correlation, which makes the electrons of a narrow f band heavier, is left out, so the real plasma energies are probably lower. Its magnetic order, with its orbitals, has less symmetry than the structure, and so adds to any difference between polarisations. Domains, or warmth, would average that part out. r²SCAN misplaces the f levels of Ce, so the transitions from or to them are unreliable.", "The order of its spins splits polarisations that the structure makes alike, so its contrast between polarisations and any hyperbolic range may owe something to that order, and aren't given as values."]}, "run_times": {"this_property": ["r²SCAN single point with independent-particle optics (12 atoms, 560 k-points, 110 empty bands, spin-polarised): 1.8 h on 16 vCPUs (AMD EPYC)."]}}